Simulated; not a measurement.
{"material": "amorphous Be₀.₈Si₀.₂O₁.₂ on monolayer WS₂", "family": "amorphous insulators on monolayer channels", "design": {"channel": "WS2", "host": "Be", "guest": "Si", "share": 0.2, "nitrogen": 0}, "what": "one periodic stack of amorphous Be₀.₈Si₀.₂O₁.₂ and monolayer WS₂, with two interfaces", "formula": "Be56W12H8O88S24Si14", "method": "A stack is periodic, with one perfect trigonal prismatic sheet of 12 formula units between the two faces of a film of the insulator. The film was melted and quenched alone by the learned potential PET-MAD, with every mass set to 25 u, and four hydrogens on each face, which extra anions balance (two H₂O in an oxide). Restraints kept it within 21 Å, the anions apart, and each hydrogen on an anion near its face. That potential, with D3's dispersion, laid the sheet on the film and set the stack's height. Then r²SCAN+rVV10 relaxed its atoms for up to about eight steps at Γ, and r²SCAN at one other k-point lined up the sheet and the film's middle by the potentials at their atoms. The insulator's edges are medians over 6 cells of the glass alone, which PET-MAD quenched and r²SCAN relaxed. They are from PBE0 with 1/ε∞ of exact exchange, in one snapshot of PET-MAD's zero-point and 300 K vibrations. The sheet is cut from the 2H crystal, as r²SCAN+rVV10 relaxes that. Its edges are the free sheet's in HSE06, each moved as spin–orbit coupling moves r²SCAN's. The code is our DFT code, but for the crystal, the spin–orbit shifts and the glass's ε∞, which are VASP's.", "check_against_measurements": {"summary": "This method failed its check, against 20 barriers for holes by photoemission on MoS₂ and WS₂ of one or more layers. A change of insulator was 1.31 eV off (root mean square), where 0.5 was allowed and predicting no change gives 1.28. The values were 1.0 eV off, and the worst, one each of TiO₂ and ZnO, 2.5 eV. Three changes of channel on silica were 0.95 eV off, against 0.57. Six conduction edges by internal photoemission were from 0.4 eV too low to 1.4 eV too high. These figures are from before hydrogen was tethered to the anions in the melt. The channel's gap, which the barrier for electrons subtracts, is unchecked, as are the density, the permittivity and the bonds.", "properties": {}}, "caveats": ["The barriers rest on the dipoles of the film's faces, which the potential and the assumed amount of hydrogen set, and the standard errors leave that out. The potential feels no long-range field, and nothing keeps a film unpolarised. So a stack's barriers are for the film's middle, between faces whose own can differ by 2 eV. An insulator that is grown on a sheet may meet it quite differently, and its screening of the sheet's gap isn't included.", "A stack has a gap if r²SCAN gives it over 0.3 eV at its one k-point. The others are averaged in, and the mean is unsound if they are the majority.", "By our own rule, a cell is partly crystallised if its cations' strongest Bragg peak is over half a perfect crystal's. Glassy ones have 0.15 to 0.4 of it, and some lie between.", "The hybrid's gaps of these glasses can miss those of real films by about 2 eV either way. Silica's is 9.9 eV against a measured 8.9 (Afanas'ev and Stesmans, 2000).", "The quick quench leaves defects in some films, such as molecules of water, or silicon with under four anions."], "this_stack": {"electron_barrier_ev": 2.746, "hole_barrier_ev": 3.518, "r2scan_gap_at_one_k_point_ev": 2.455}, "mean_of_all_stacks": {"electron_barrier_ev": 2.983, "hole_barrier_ev": 3.281, "percent_with_a_gap": 100.0}, "partly_crystallised": false, "strongest_bragg_peak_of_the_cations": 0.172, "closest_pair_across_without_hydrogen": {"atoms": "S–O", "angstrom": 3.02}, "hydrogens_on_no_anion": 0, "oxygens_with_two_or_more_hydrogens": 1, "silicons_with_under_four_anions": 0, "quench_ps": 15.6, "structure_from_learned_potential": {"lattice_angstrom": [[10.97, 0.0, 0.0], [-5.485, 9.5, 0.0], [0.0, 0.0, 24.628]], "sites_fractional": [["W", 0.18, 0.6529, 0.0549], ["S", 0.8456, 0.3197, 0.9917], ["S", 0.8472, 0.3196, 0.1189], ["W", 0.3463, 0.9863, 0.0556], ["S", 0.0132, 0.6524, 0.9917], ["S", 0.0144, 0.6536, 0.1186], ["W", 0.1803, 0.1534, 0.055], ["S", 0.8459, 0.8191, 0.9916], ["S", 0.8468, 0.8199, 0.1179], ["W", 0.3465, 0.4854, 0.0551], ["S", 0.0133, 0.153, 0.9912], ["S", 0.0138, 0.154, 0.1177], ["W", 0.5133, 0.8205, 0.0554], ["S", 0.1805, 0.4868, 0.9912], ["S", 0.1803, 0.4859, 0.1175], ["W", 0.5127, 0.3195, 0.0559], ["S", 0.1806, 0.9864, 0.9917], ["S", 0.1796, 0.9868, 0.1187], ["W", 0.6802, 0.6525, 0.0555], ["S", 0.3475, 0.3194, 0.9916], ["S", 0.3465, 0.3199, 0.1188], ["W", 0.847, 0.9868, 0.0547], ["S", 0.5137, 0.654, 0.9927], ["S", 0.5133, 0.6535, 0.1184], ["W", 0.6799, 0.1537, 0.0554], ["S", 0.3471, 0.8205, 0.9918], ["S", 0.3462, 0.8191, 0.1188], ["W", 0.8471, 0.4863, 0.0557], ["S", 0.5124, 0.153, 0.9926], ["S", 0.5132, 0.153, 0.1192], ["W", 0.0135, 0.8196, 0.0549], ["S", 0.6801, 0.4852, 0.9926], ["S", 0.6797, 0.4866, 0.1192], ["W", 0.0131, 0.3198, 0.0546], ["S", 0.6797, 0.9872, 0.9917], ["S", 0.6805, 0.9869, 0.1183], ["O", 0.0537, 0.7233, 0.489], ["O", 0.6557, 0.7549, 0.8139], ["O", 0.9002, 0.7129, 0.829], ["Be", 0.2476, 0.1097, 0.7256], ["O", 0.6072, 0.1172, 0.6767], ["Be", 0.073, 0.647, 0.6305], ["Be", 0.8748, 0.128, 0.2341], ["Be", 0.1084, 0.4533, 0.4287], ["Be", 0.6876, 0.9327, 0.6137], ["Be", 0.9827, 0.655, 0.5424], ["O", 0.4613, 0.255, 0.8125], ["O", 0.9996, 0.2701, 0.2407], ["O", 0.2019, 0.5682, 0.765], ["Be", 0.7159, 0.9617, 0.4181], ["O", 0.4546, 0.0562, 0.4967], ["O", 0.2483, 0.2825, 0.2406], ["O", 0.067, 0.1756, 0.3258], ["O", 0.4167, 0.6079, 0.342], ["O", 0.1004, 0.8343, 0.3977], ["Be", 0.6113, 0.3721, 0.5637], ["Be", 0.357, 0.0445, 0.547], ["Be", 0.0187, 0.2407, 0.566], ["O", 0.2397, 0.0838, 0.6645], ["Si", 0.1859, 0.5285, 0.7016], ["Si", 0.4724, 0.9676, 0.6522], ["Be", 0.7426, 0.8451, 0.3519], ["O", 0.5305, 0.8606, 0.6441], ["Be", 0.9627, 0.0389, 0.3608], ["O", 0.5491, 0.3404, 0.5048], ["Be", 0.1372, 0.2409, 0.7228], ["O", 0.962, 0.1712, 0.6204], ["O", 0.2512, 0.095, 0.54], ["O", 0.9501, 0.3222, 0.4239], ["O", 0.6692, 0.7991, 0.4093], ["O", 0.8663, 0.2553, 0.7135], ["O", 0.3503, 0.9936, 0.8633], ["O", 0.5336, 0.9117, 0.834], ["Be", 0.8298, 0.364, 0.7367], ["O", 0.3346, 0.3828, 0.5065], ["Be", 0.1198, 0.2376, 0.3831], ["O", 0.4892, 0.2836, 0.2489], ["O", 0.7252, 0.9928, 0.7564], ["Si", 0.3817, 0.4671, 0.3757], ["O", 0.0425, 0.1049, 0.4177], ["O", 0.8404, 0.6999, 0.6606], ["O", 0.6184, 0.4991, 0.5902], ["Si", 0.5713, 0.2231, 0.472], ["Be", 0.1108, 0.2382, 0.2691], ["Si", 0.5971, 0.8558, 0.7878], ["O", 0.7967, 0.013, 0.3593], ["O", 0.2204, 0.3992, 0.4001], ["O", 0.1098, 0.8032, 0.629], ["O", 0.9024, 0.8712, 0.7588], ["Be", 0.5137, 0.6038, 0.8353], ["Si", 0.491, 0.6597, 0.2829], ["Be", 0.7281, 0.1358, 0.7382], ["Be", 0.5572, 0.73, 0.5275], ["Be", 0.6972, 0.6145, 0.5483], ["O", 0.6061, 0.1688, 0.8735], ["O", 0.8598, 0.6938, 0.5448], ["O", 0.0221, 0.5653, 0.5766], ["Be", 0.4955, 0.4596, 0.4814], ["O", 0.5011, 0.2819, 0.6679], ["Be", 0.3583, 0.6031, 0.7862], ["Be", 0.6104, 0.1419, 0.3842], ["Be", 0.9646, 0.2277, 0.6779], ["O", 0.3196, 0.5918, 0.6627], ["O", 0.9983, 0.11, 0.7099], ["O", 0.1336, 0.3625, 0.689], ["O", 0.6553, 0.7857, 0.2924], ["O", 0.6884, 0.2439, 0.7728], ["Be", 0.2462, 0.9486, 0.6438], ["Be", 0.9689, 0.0615, 0.4727], ["O", 0.1054, 0.5954, 0.4022], ["Be", 0.0736, 0.6144, 0.7537], ["O", 0.7357, 0.2082, 0.3476], ["O", 0.5752, 0.9976, 0.4132], ["O", 0.1376, 0.5521, 0.2398], ["Si", 0.9353, 0.7546, 0.3746], ["O", 0.1616, 0.5005, 0.4917], ["Si", 0.6194, 0.2722, 0.8265], ["O", 0.2669, 0.2501, 0.746], ["O", 0.5541, 0.5346, 0.8855], ["Be", 0.9996, 0.8165, 0.7807], ["O", 0.5757, 0.6461, 0.6635], ["O", 0.4901, 0.5265, 0.2534], ["Be", 0.348, 0.0934, 0.8179], ["Be", 0.2552, 0.4319, 0.6341], ["Be", 0.859, 0.9727, 0.7281], ["O", 0.3371, 0.9057, 0.6933], ["Be", 0.663, 0.6689, 0.4358], ["O", 0.9839, 0.9411, 0.6002], ["Be", 0.3536, 0.2423, 0.6507], ["O", 0.6126, 0.6234, 0.5], ["O", 0.8717, 0.9819, 0.2226], ["Be", 0.864, 0.8539, 0.5531], ["O", 0.4258, 0.4972, 0.7886], ["O", 0.9245, 0.2964, 0.537], ["O", 0.7155, 0.2328, 0.4911], ["O", 0.387, 0.9958, 0.6025], ["Be", 0.9449, 0.0325, 0.6416], ["Be", 0.0468, 0.4534, 0.5451], ["Si", 0.2794, 0.4899, 0.5289], ["Si", 0.4698, 0.925, 0.4643], ["O", 0.9204, 0.6281, 0.3382], ["Si", 0.1461, 0.7404, 0.4343], ["O", 0.0764, 0.1654, 0.5263], ["Be", 0.2433, 0.888, 0.7423], ["O", 0.7273, 0.0534, 0.2605], ["O", 0.7663, 0.4169, 0.687], ["Be", 0.5071, 0.0152, 0.8631], ["Be", 0.7496, 0.092, 0.3203], ["O", 0.5444, 0.2209, 0.4094], ["O", 0.5471, 0.8638, 0.5009], ["O", 0.3105, 0.8155, 0.4495], ["Si", 0.64, 0.278, 0.6566], ["Be", 0.2376, 0.2233, 0.5197], ["O", 0.3915, 0.6391, 0.85], ["Be", 0.08, 0.0233, 0.5459], ["Be", 0.3943, 0.3497, 0.7812], ["O", 0.9614, 0.9206, 0.5005], ["O", 0.8318, 0.6955, 0.4298], ["O", 0.2575, 0.0198, 0.7699], ["Be", 0.7807, 0.7438, 0.789], ["O", 0.9034, 0.8689, 0.3463], ["O", 0.9815, 0.4212, 0.3238], ["Be", 0.8615, 0.2321, 0.4742], ["O", 0.789, 0.9158, 0.6637], ["Be", 0.7556, 0.2134, 0.5562], ["Be", 0.7758, 0.5661, 0.6958], ["Si", 0.8254, 0.5561, 0.8042], ["Be", 0.0081, 0.5595, 0.3483], ["Be", 0.9747, 0.8099, 0.6311], ["O", 0.166, 0.4119, 0.5802], ["Si", 0.3991, 0.357, 0.2684], ["Be", 0.032, 0.4143, 0.2667], ["Be", 0.7324, 0.7532, 0.6622], ["Be", 0.9279, 0.7679, 0.4816], ["O", 0.3576, 0.3776, 0.6314], ["O", 0.7376, 0.5835, 0.7561], ["Be", 0.7319, 0.9159, 0.2559], ["O", 0.4731, 0.7464, 0.7464], ["O", 0.4102, 0.6272, 0.5511], ["O", 0.4163, 0.7269, 0.2472], ["Be", 0.4791, 0.7114, 0.6797], ["O", 0.718, 0.4368, 0.8462], ["O", 0.7119, 0.8392, 0.5615], ["O", 0.5055, 0.5054, 0.42], ["O", 0.382, 0.3514, 0.3348], ["O", 0.1031, 0.7664, 0.7606], ["Be", 0.7068, 0.9737, 0.5244], ["O", 0.0735, 0.5765, 0.6856], ["O", 0.9229, 0.4996, 0.7766], ["Be", 0.5133, 0.5062, 0.6307], ["Be", 0.8876, 0.3128, 0.3666], ["O", 0.675, 0.2879, 0.5911], ["O", 0.7022, 0.0581, 0.5751], ["O", 0.8129, 0.0544, 0.4735], ["H", 0.1547, 0.5341, 0.2033], ["H", 0.9348, 0.9517, 0.2104], ["H", 0.5776, 0.3145, 0.267], ["H", 0.3114, 0.6698, 0.2466], ["H", 0.6233, 0.5037, 0.8825], ["H", 0.4188, 0.7335, 0.8613], ["H", 0.2734, 0.8988, 0.8591], ["H", 0.5624, 0.5788, 0.9206]]}, "structure_after_r2scan": {"lattice_angstrom": [[10.97, 0.0, 0.0], [-5.485, 9.5, 0.0], [0.0, 0.0, 24.628]], "sites_fractional": [["W", 0.1863, 0.637, 0.0555], ["S", 0.8519, 0.3033, 0.9918], ["S", 0.8533, 0.3037, 0.1196], ["W", 0.3524, 0.9701, 0.0564], ["S", 0.0195, 0.6367, 0.9918], ["S", 0.02, 0.6371, 0.1194], ["W", 0.1868, 0.1373, 0.0555], ["S", 0.8524, 0.803, 0.9918], ["S", 0.8533, 0.8036, 0.1193], ["W", 0.3527, 0.4692, 0.0558], ["S", 0.0195, 0.1366, 0.9916], ["S", 0.0202, 0.1377, 0.1186], ["W", 0.5193, 0.8049, 0.0562], ["S", 0.1865, 0.4701, 0.9917], ["S", 0.186, 0.4691, 0.1186], ["W", 0.5193, 0.3033, 0.0563], ["S", 0.1864, 0.9701, 0.9921], ["S", 0.1853, 0.9704, 0.1197], ["W", 0.6868, 0.6369, 0.0562], ["S", 0.3536, 0.3034, 0.9918], ["S", 0.353, 0.3033, 0.1196], ["W", 0.8528, 0.9701, 0.0555], ["S", 0.5195, 0.6384, 0.9937], ["S", 0.5193, 0.6372, 0.1197], ["W", 0.6858, 0.1372, 0.056], ["S", 0.3532, 0.8048, 0.992], ["S", 0.3519, 0.803, 0.1199], ["W", 0.8533, 0.4703, 0.0558], ["S", 0.5182, 0.1362, 0.9931], ["S", 0.5194, 0.1368, 0.1203], ["W", 0.0194, 0.8033, 0.0556], ["S", 0.6864, 0.4696, 0.9926], ["S", 0.6866, 0.4701, 0.12], ["W", 0.019, 0.3034, 0.0552], ["S", 0.6857, 0.9709, 0.992], ["S", 0.6865, 0.9706, 0.1195], ["O", 0.0508, 0.7274, 0.4885], ["O", 0.656, 0.7561, 0.8148], ["O", 0.9005, 0.7148, 0.8295], ["Be", 0.2508, 0.1138, 0.7251], ["O", 0.5989, 0.1216, 0.6734], ["Be", 0.0703, 0.6495, 0.6303], ["Be", 0.8737, 0.128, 0.2343], ["Be", 0.1044, 0.4568, 0.4279], ["Be", 0.6844, 0.9364, 0.6135], ["Be", 0.9788, 0.6583, 0.5419], ["O", 0.4633, 0.2583, 0.8123], ["O", 0.9971, 0.2712, 0.2409], ["O", 0.2029, 0.5724, 0.7649], ["Be", 0.714, 0.9672, 0.4172], ["O", 0.4515, 0.061, 0.4953], ["O", 0.2477, 0.2867, 0.2398], ["O", 0.0678, 0.1777, 0.3251], ["O", 0.4123, 0.6118, 0.3415], ["O", 0.0984, 0.8391, 0.3973], ["Be", 0.6103, 0.3785, 0.5623], ["Be", 0.3531, 0.0474, 0.5456], ["Be", 0.0146, 0.2445, 0.5662], ["O", 0.2423, 0.0883, 0.6638], ["Si", 0.1851, 0.532, 0.7015], ["Si", 0.4695, 0.9709, 0.6503], ["Be", 0.7406, 0.8499, 0.3514], ["O", 0.5288, 0.8639, 0.6435], ["Be", 0.9611, 0.0437, 0.3603], ["O", 0.5465, 0.3456, 0.5038], ["Be", 0.1385, 0.2447, 0.7228], ["O", 0.958, 0.1747, 0.6209], ["O", 0.2483, 0.0995, 0.5392], ["O", 0.9455, 0.3269, 0.4231], ["O", 0.6676, 0.8048, 0.4089], ["O", 0.8693, 0.2583, 0.7163], ["O", 0.3502, 0.9959, 0.8628], ["O", 0.5355, 0.9146, 0.8354], ["Be", 0.8293, 0.3673, 0.7362], ["O", 0.3314, 0.3881, 0.506], ["Be", 0.1192, 0.2407, 0.3823], ["O", 0.4882, 0.288, 0.2488], ["O", 0.7317, 0.9968, 0.7599], ["Si", 0.3782, 0.4709, 0.375], ["O", 0.0396, 0.1092, 0.4174], ["O", 0.8376, 0.7017, 0.6607], ["O", 0.6153, 0.5042, 0.5889], ["Si", 0.5681, 0.2281, 0.4708], ["Be", 0.1103, 0.2414, 0.2685], ["Si", 0.5985, 0.8585, 0.7894], ["O", 0.795, 0.0185, 0.3582], ["O", 0.2168, 0.4022, 0.3995], ["O", 0.1058, 0.8055, 0.6285], ["O", 0.9033, 0.8735, 0.7595], ["Be", 0.5137, 0.604, 0.8358], ["Si", 0.4889, 0.6642, 0.2829], ["Be", 0.7455, 0.1446, 0.7486], ["Be", 0.5535, 0.7345, 0.5268], ["Be", 0.6938, 0.6207, 0.5476], ["O", 0.6055, 0.1706, 0.8747], ["O", 0.8565, 0.6979, 0.5441], ["O", 0.0174, 0.5681, 0.5763], ["Be", 0.4923, 0.4646, 0.4807], ["O", 0.5032, 0.2965, 0.6672], ["Be", 0.3591, 0.6067, 0.7864], ["Be", 0.6057, 0.1463, 0.3826], ["Be", 0.9644, 0.2304, 0.6789], ["O", 0.3186, 0.5958, 0.6624], ["O", 0.9995, 0.1131, 0.7101], ["O", 0.1333, 0.3658, 0.6889], ["O", 0.6532, 0.7894, 0.2929], ["O", 0.6911, 0.2455, 0.7748], ["Be", 0.2438, 0.9502, 0.6427], ["Be", 0.9657, 0.0661, 0.4722], ["O", 0.1023, 0.5996, 0.4015], ["Be", 0.0731, 0.6179, 0.7536], ["O", 0.7318, 0.2118, 0.3462], ["O", 0.5721, 0.0023, 0.4121], ["O", 0.1418, 0.5526, 0.2396], ["Si", 0.9338, 0.7596, 0.3739], ["O", 0.1571, 0.5041, 0.4911], ["Si", 0.6201, 0.2745, 0.8279], ["O", 0.2683, 0.2532, 0.7459], ["O", 0.5559, 0.5333, 0.8848], ["Be", 0.0004, 0.819, 0.7814], ["O", 0.5733, 0.6478, 0.6638], ["O", 0.4886, 0.5312, 0.2536], ["Be", 0.3488, 0.0967, 0.8178], ["Be", 0.2528, 0.4357, 0.6334], ["Be", 0.8615, 0.9753, 0.7291], ["O", 0.3335, 0.9059, 0.6915], ["Be", 0.6603, 0.6741, 0.4349], ["O", 0.9814, 0.9452, 0.6001], ["Be", 0.3531, 0.2471, 0.6497], ["O", 0.6094, 0.629, 0.4991], ["O", 0.8714, 0.9806, 0.2242], ["Be", 0.8617, 0.8585, 0.5528], ["O", 0.4263, 0.5005, 0.7881], ["O", 0.9207, 0.3, 0.5368], ["O", 0.7121, 0.2376, 0.4901], ["O", 0.3814, 0.9951, 0.6003], ["Be", 0.9411, 0.0354, 0.6415], ["Be", 0.0426, 0.4571, 0.5448], ["Si", 0.2757, 0.495, 0.5283], ["Si", 0.4672, 0.9298, 0.4633], ["O", 0.9199, 0.6344, 0.3369], ["Si", 0.1433, 0.7443, 0.4338], ["O", 0.0735, 0.1704, 0.5265], ["Be", 0.245, 0.8903, 0.742], ["O", 0.7242, 0.0558, 0.2592], ["O", 0.7653, 0.4177, 0.687], ["Be", 0.5062, 0.0166, 0.8644], ["Be", 0.745, 0.0952, 0.319], ["O", 0.5413, 0.2263, 0.4082], ["O", 0.545, 0.8693, 0.5002], ["O", 0.3077, 0.8188, 0.4492], ["Si", 0.6367, 0.2818, 0.6554], ["Be", 0.235, 0.2287, 0.5195], ["O", 0.3917, 0.6399, 0.8505], ["Be", 0.0778, 0.0285, 0.5456], ["Be", 0.3963, 0.3533, 0.7808], ["O", 0.959, 0.9253, 0.5001], ["O", 0.8299, 0.6999, 0.4291], ["O", 0.2615, 0.0236, 0.769], ["Be", 0.7821, 0.747, 0.7903], ["O", 0.9016, 0.8736, 0.3457], ["O", 0.9783, 0.4254, 0.3228], ["Be", 0.858, 0.237, 0.4733], ["O", 0.7868, 0.9184, 0.6645], ["Be", 0.7516, 0.2174, 0.5556], ["Be", 0.7735, 0.5672, 0.696], ["Si", 0.8258, 0.558, 0.8046], ["Be", 0.0058, 0.5639, 0.3474], ["Be", 0.9715, 0.8131, 0.6313], ["O", 0.1628, 0.4171, 0.5798], ["Si", 0.3982, 0.3615, 0.2679], ["Be", 0.0303, 0.4163, 0.2661], ["Be", 0.7297, 0.7554, 0.6626], ["Be", 0.9254, 0.7726, 0.481], ["O", 0.3536, 0.3802, 0.6297], ["O", 0.7378, 0.5851, 0.7566], ["Be", 0.7285, 0.918, 0.2554], ["O", 0.4756, 0.7526, 0.7468], ["O", 0.4061, 0.6335, 0.5501], ["O", 0.418, 0.7346, 0.247], ["Be", 0.4785, 0.7155, 0.6798], ["O", 0.7197, 0.4392, 0.8469], ["O", 0.7097, 0.843, 0.5613], ["O", 0.5024, 0.51, 0.4192], ["O", 0.379, 0.3556, 0.3343], ["O", 0.104, 0.77, 0.7608], ["Be", 0.704, 0.9783, 0.5237], ["O", 0.0719, 0.5789, 0.6854], ["O", 0.9233, 0.5024, 0.7765], ["Be", 0.5112, 0.507, 0.6311], ["Be", 0.8834, 0.3171, 0.3655], ["O", 0.6734, 0.2944, 0.59], ["O", 0.6988, 0.0618, 0.5745], ["O", 0.8098, 0.059, 0.473], ["H", 0.1627, 0.5294, 0.2045], ["H", 0.9409, 0.9522, 0.2246], ["H", 0.5773, 0.3184, 0.2662], ["H", 0.3132, 0.6781, 0.2455], ["H", 0.6245, 0.5016, 0.8813], ["H", 0.4167, 0.732, 0.8639], ["H", 0.2719, 0.9012, 0.8601], ["H", 0.5627, 0.5747, 0.9205]]}, "definitions": "The barrier for holes is the channel's valence edge less the insulator's, and that for electrons is the insulator's conduction edge less the channel's. By our own rule, the glass's valence edge passes over one filled level for every 20 anions, which in oxides usually puts it 0.2 to 0.7 eV under the highest, and with nitrogen can put it further. Its conduction edge passes over up to as many empty levels that are spread over fewer than ten atoms.", "run_times": ["r²SCAN and HSE06 on the channel in our DFT code, 2 runs (3 to 12 atoms): 22 to 28 s each on 16 vCPUs (AMD EPYC, Intel Xeon).", "melt, quench and vibrations of the glass with PET-MAD, 6 runs (143 atoms): 2,353 to 3,556 s each on 4 vCPUs (AMD EPYC).", "r²SCAN relaxation of the glass in our DFT code, 6 runs (143 atoms): 131 to 321 s each on 16 vCPUs (AMD EPYC, Intel Xeon).", "levels of the glass in our DFT code, once with HSE06 and twice with dielectric-dependent PBE0, 6 runs (143 atoms): 154 to 404 s each on 16 vCPUs (AMD EPYC, Intel Xeon).", "melt and quench of the film with PET-MAD, 16 runs (166 atoms): 2,643 to 6,066 s each on 4 vCPUs (AMD EPYC).", "relaxation of the sheet on the film with PET-MAD and D3, 16 runs (202 atoms): 219 to 972 s each on 4 vCPUs (AMD EPYC, Intel Xeon).", "r²SCAN+rVV10 relaxation of the stack in our DFT code, 16 runs (202 atoms): 45 to 207 s each on 16 vCPUs (AMD EPYC, Intel Xeon)."]}